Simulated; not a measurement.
{"formula": "AcHSe", "space_group": "P6_3/mmc", "property": "electric field gradients and quadrupole couplings", "method": {"name": "r²SCAN", "program": "dft", "known_error": "In our tests on 74 crystals, 83 quadrupole couplings of various elements lay typically 10% from the measured ones, and within 25% four times in five, though small ones can be far off."}, "notes": ["The gradients are for atoms at rest. Vzz is the tensor's principal value of largest size. A coupling is the size of eQVzz/h, for the isotope's tabulated quadrupole moment Q (Stone, IAEA, INDC(NDS)-0833, 2021).", "We haven't compared a gradient at Ac with measurement, so the known error doesn't cover it.", "Our tests had no ²H.", "The values leave out spin–orbit coupling.", "The remaining notes are on the crystal's structure and ground state.", "The gap in r²SCAN is typically 20 to 30% too narrow, by our tests."], "caution": "The crystal's structure or ground state is in some doubt; see the notes after the results.", "structure": {"cell": {"a": 4.299, "c": 8.3}, "sites": [["Ac", "2c", "1/3", "2/3", 0.25], ["H", "2d", "1/3", "2/3", 0.75], ["Se", "2a", 0, 0, 0]], "relaxed_in": "r²SCAN", "starting_structure": "a guess, made by putting other elements into another crystal's structure, and relaxing or resizing it with learned potentials"}, "values": {"sites": {"Ac": {"Vzz_1e21_V_per_m2": 18.3, "asymmetry": 0.0}, "H": {"Vzz_1e21_V_per_m2": -0.34, "asymmetry": 0.0, "Vzz_axis": "along c", "isotope": "2H", "quadrupole_coupling_size_MHz": 0.024, "highest_NQR_line_MHz": 0.018}, "Se": {"Vzz_1e21_V_per_m2": 2.17, "asymmetry": 0.0}}}, "ground_state": {"method": "r²SCAN", "program": "dft", "energy_above_hull_meV_per_atom": 0, "magnetic_order": "none"}, "notes_on_the_results": {"notes": ["The remaining notes are on the crystal's structure and ground state.", "Learned potentials relaxed some other structures of this formula and put them higher, and DFT didn't calculate them, so one may still be lower."]}, "run_times": {"this_property": ["r²SCAN single point with electric field gradients (6 atoms, 405 k-points): 12 s on 4 vCPUs (Intel Xeon)."]}}